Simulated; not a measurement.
{"material": "YGe on AlGaN₂(000-1)", "family": "contacts to nitride semiconductors", "design": {"semiconductor": "AlGaN2", "face": "(000-1)", "contact": "YGe"}, "name": "YGe on AlGaN₂(000-1)", "semiconductor": "AlGaN2", "semiconductor_face": "(000-1)", "contact": "YGe", "contact_structure": "CrB type", "contact_space_group": "Cmcm", "spin": "none, so any magnetic order is left out", "terminating_element": null, "segregated_element": null, "method": "Periodic cells of alternating semiconductor and contact, each with two interfaces and its own orientation of the contact, which takes the strain. The learned potential PET-MAD chose each cell's endings and arrangement. Our DFT code then relaxed all but the semiconductor's middle in r²SCAN (PAW, 480 eV). A barrier joins r²SCAN's Fermi level to the bulk's HSE06 band edges through the electrostatic potential in that middle, with spin–orbit coupling in the valence edge. It is the named face's, and the interface energy is the mean of that face's and the opposite one's. The interface energy is against the bulk semiconductor and the strained contact, whose strain energy is the learned potential's, at the chemical potentials given, which are in the middle of any range that is left free, and against the pure element for any added atoms. That with no reservoir has each cell at the potentials that favour it least, of those that the two crystals allow with the difference between the two mixed elements held as given. A relaxation has settled once its forces are under 0.12 eV/Å and the next step promises under 0.03 eV, or once they are under 0.35 eV/Å and two steps have gained under 0.03 eV.", "check_against_measurements": {"summary": "This method failed its comparison with measurements on such contacts. Against published electron barriers of 13 contacts on GaN and AlN, it was 1.16 eV off (root mean square), though studies of n-type and p-type layers differ by more than that among themselves. Within one study, the difference between two contacts was 1.00 eV off, which is worse than the 0.42 eV of predicting none. AlGaN₂, BN, most compounds and interface energies are unchecked. That comparison came before the search was made to favour stoichiometric faces, and a rerun of most of its cases was still worse than predicting none. The calculated gaps of GaN and AlN are 3.15 and 5.61 eV, against a measured 3.43 (Liu et al., MRS Proceedings) and 6.02 (Physical Review B 82, 075208, 2010). So these values are this method's, and aren't known to be a real contact's.", "properties": {}}, "notes": ["across this face the ordered alloy is a stack of pure planes, and each face is tried with only three of its four endings, so which parent compound's layer the contact meets, and a surplus of up to a plane, needn't be a preference", "on this polar face the barrier is rough, as the potential's slope in the semiconductor's middle is followed in a straight line to the face", "every interface is clean and at 0 K; the search lets the outer 3 to 4 Å of each crystal mix, which for a reactive metal can take up most or all of the contact, as that may be only 11 Å thick", "the search is short and can miss the lowest arrangement, and the barriers have no image lowering or band bending", "the k-mesh is shifted to leave out the zone's centre, so states at a band's very edge aren't sampled; a negative barrier means that the Fermi level lies in the band, and its size is rough", "VASP supplied the band edges' small steps from the k-mesh to the true extrema, and the spin–orbit shift", "the two mixed elements' chemical potentials differ as the energies of formation of AlN and GaN do, or as nearly as the contact allows", "in choosing the cells, any more or less N than a stoichiometric face has was priced at whichever end of the semiconductor's range of chemical potentials favours it least", "AlGaN₂ is an ordered crystal, which stands for the alloy with equal parts", "the search could add or remove outer atoms, so the element that meets the contact needn't be the one that usually ends this face"], "caution": "Some of these results are doubtful; see the notes after them.", "electron_barrier_eV": 1.61, "hole_barrier_eV": 2.57, "hse06_band_gap_eV": 4.18, "interface_energy_J_per_m2": 1.1, "interface_energy_with_no_reservoir_J_per_m2": 1.7, "values_are": "means over the cells", "cells_without_a_result": 0, "barrier_standard_error_eV": 0.14, "barrier_standard_error_is": "from the 0.27 eV by which such a contact's cells usually scatter", "chemical_potentials_against_the_elements_eV": {"Al": -2.6, "Ga": -0.65, "N": -0.65, "Y": -1.0, "Ge": -1.0}, "cells": [{"contact_face": "(111)", "contact_strains_percent": [-1.5, -6.0], "area_angstrom2": 60.0, "formula": "Al28Ga28Ge18N59Y20", "electron_barrier_eV": 1.66, "hole_barrier_eV": 2.52, "interface_energy_J_per_m2": 1.1, "rough_electron_barrier_at_the_opposite_face_eV": 1.31, "k_mesh": [6, 2, 1], "largest_force_eV_per_angstrom": 0.089, "relaxation_settled": true, "thickest_mixed_layer_angstrom": 1.1, "contact_atoms": 38, "contact_atoms_over_3.6_angstrom_from_the_semiconductors": 23, "structure_from_the_learned_potential": {"lattice_angstrom": [[4.718, 2.724, 0.0], [-7.864, 8.172, 0.0], [-0.248, 3.509, 35.31]], "species": ["Y", "Ge", "Ge", "Y", "Ge", "Y", "Y", "N", "Ge", "Ge", "Y", "N", "Y", "N", "Ga", "Ga", "N", "N", "N", "N", "Ga", "N", "Ga", "Ga", "N", "N", "Ga", "Ga", "Al", "Al", "Al", "Al", "Al", "Al", "Al", "N", "N", "N", "N", "N", "N", "N", "Ga", "Ga", "Ga", "Ga", "Ga", "Ga", "Ga", "N", "N", "N", "N", "N", "N", "N", "Al", "Al", "Al", "Al", "Al", "Al", "Al", "N", "N", "N", "N", "N", "N", "N", "Ga", "Ga", "Ga", "Ga", "Ga", "Ga", "Ga", "N", "N", "N", "N", "N", "N", "N", "Al", "Al", "Al", "Al", "Al", "Al", "Al", "N", "N", "N", "N", "N", "N", "N", "Ga", "Ga", "Ga", "Ga", "Ga", "Ga", "Ga", "N", "N", "N", "N", "N", "N", "N", "Al", "Al", "Al", "Al", "Al", "Al", "Al", "N", "N", "N", "N", "N", "N", "N", "Ge", "Y", "Y", "Y", "Y", "Ge", "Ge", "Ge", "Ge", "Y", "Y", "Y", "Y", "Ge", "Ge", "Ge", "Ge", "Y", "Y", "Y", "Y", "Ge", "Ge", "Ge", "Ge", "Y", "Y"], "cartesian_positions_angstrom": [[2.194, 2.748, -13.55], [1.934, 5.593, -13.451], [-4.442, 8.3, -13.451], [-4.216, 5.384, -13.431], [-3.49, 9.787, -11.568], [-2.154, 7.285, -11.306], [-0.342, 1.998, -11.095], [-4.85, 5.32, -11.236], [-1.888, 4.677, -10.117], [2.404, 2.728, -10.466], [-5.437, 7.585, -10.797], [-0.164, 3.868, -9.846], [0.692, 5.708, -10.83], [1.405, 1.215, -9.865], [0.016, 3.654, -7.938], [1.502, 0.96, -7.959], [-4.734, 8.205, -7.363], [0.039, 5.492, -7.292], [-1.598, 8.13, -7.305], [-1.537, 2.691, -7.277], [-3.128, 9.048, -8.127], [-3.112, 5.465, -7.194], [3.119, 3.6, -8.01], [-1.567, 6.319, -8.026], [-7.883, 8.117, -7.351], [1.561, 2.742, -7.254], [-4.711, 6.339, -7.562], [-3.068, 3.666, -7.898], [-4.729, 8.211, -5.383], [-3.116, 5.437, -5.305], [-1.605, 8.15, -5.362], [-1.553, 2.704, -5.371], [0.017, 5.456, -5.378], [-0.008, -0.012, -5.418], [1.571, 2.737, -5.37], [-6.305, 9.077, -4.84], [-4.731, 6.365, -4.871], [-3.153, 9.076, -4.832], [-3.128, 3.623, -4.812], [-1.558, 6.357, -4.803], [3.156, 3.618, -4.82], [-0.0, 3.642, -4.819], [-6.291, 9.08, -2.846], [-4.718, 6.356, -2.846], [-3.145, 9.08, -2.846], [-3.145, 3.632, -2.846], [-1.573, 6.356, -2.846], [3.145, 3.632, -2.846], [0.0, 3.632, -2.846], [-4.718, 8.172, -2.178], [-3.145, 5.448, -2.178], [-1.573, 8.172, -2.178], [-1.573, 2.724, -2.178], [0.0, 5.448, -2.178], [0.0, 0.0, -2.178], [1.573, 2.724, -2.178], [-4.718, 8.172, -0.286], [-3.145, 5.448, -0.286], [-1.573, 8.172, -0.286], [-1.573, 2.724, -0.286], [0.0, 5.448, -0.286], [0.0, 0.0, -0.286], [1.573, 2.724, -0.286], [-6.291, 9.08, 0.286], [-4.718, 6.356, 0.286], [-3.145, 9.08, 0.286], [-3.145, 3.632, 0.286], [-1.573, 6.356, 0.286], [3.145, 3.632, 0.286], [0.0, 3.632, 0.286], [-6.291, 9.08, 2.252], [-4.718, 6.356, 2.252], [-3.145, 9.08, 2.252], [-3.145, 3.632, 2.252], [-1.573, 6.356, 2.252], [3.145, 3.632, 2.252], [0.0, 3.632, 2.252], [-4.718, 8.172, 2.919], [-3.145, 5.448, 2.919], [-1.573, 8.172, 2.919], [-1.573, 2.724, 2.919], [0.0, 5.448, 2.919], [0.0, 0.0, 2.919], [1.573, 2.724, 2.919], [-4.716, 8.173, 4.805], [-3.143, 5.442, 4.811], [-1.572, 8.166, 4.804], [-1.572, 2.73, 4.814], [0.001, 5.447, 4.809], [0.004, 0.002, 4.798], [1.571, 2.732, 4.803], [-6.292, 9.088, 5.38], [-4.719, 6.352, 5.381], [-3.142, 9.083, 5.385], [-3.152, 3.626, 5.411], [-1.572, 6.351, 5.4], [3.151, 3.632, 5.383], [0.001, 3.635, 5.408], [-4.725, 6.341, 7.323], [1.572, 0.938, 7.319], [3.166, 3.636, 7.322], [-3.135, 9.087, 7.33], [-1.569, 6.341, 7.358], [0.002, 3.647, 7.371], [-3.174, 3.616, 7.376], [-4.73, 8.174, 7.962], [-3.156, 5.448, 8.02], [-1.58, 8.166, 8.02], [-1.576, 2.711, 8.014], [0.022, 0.014, 8.025], [1.603, 2.748, 8.028], [-0.023, 5.438, 8.103], [-4.739, 8.175, 9.8], [-3.137, 5.446, 9.889], [-1.583, 2.724, 9.871], [-1.64, 8.155, 9.895], [-7.781, 8.162, 9.893], [1.644, 2.794, 9.899], [-0.042, 5.406, 10.039], [-4.759, 6.368, 10.428], [-3.202, 9.077, 10.486], [-3.147, 3.624, 10.491], [0.002, 3.525, 10.546], [1.625, 0.999, 10.572], [-1.628, 6.379, 10.609], [3.257, 3.63, 10.659], [-4.544, 6.493, 12.379], [-4.536, 9.485, 12.346], [-0.007, 1.882, 12.254], [-2.977, 3.846, 12.691], [-1.721, 7.053, 12.9], [-6.673, 7.442, 13.406], [-0.216, 4.628, 13.44], [-5.794, 9.014, 15.135], [0.422, 6.222, 15.312], [1.799, 3.675, 15.339], [-4.516, 6.378, 15.349], [-1.599, 4.158, 16.085], [-3.15, 9.612, 16.059], [-1.861, 7.026, 16.173], [-0.222, 1.588, 16.158], [-0.936, 8.601, 18.056], [0.639, 3.142, 18.048], [-5.899, 8.737, 18.223], [0.388, 6.008, 18.275], [-2.984, 6.498, 18.888], [3.302, 3.78, 18.859], [-3.248, 9.368, 19.05], [-1.65, 3.919, 19.039], [-7.081, 8.206, 20.924], [-0.715, 5.55, 21.044], [0.555, 2.942, 21.028], [-0.992, 8.372, 21.026]]}, "structure_relaxed_in_r2scan": {"lattice_angstrom": [[4.718, 2.724, 0.0], [-7.864, 8.172, 0.0], [-0.186, 3.35, 35.276]], "species": ["Y", "Ge", "Ge", "Y", "Ge", "Y", "Y", "N", "Ge", "Ge", "Y", "N", "Y", "N", "Ga", "Ga", "N", "N", "N", "N", "Ga", "N", "Ga", "Ga", "N", "N", "Ga", "Ga", "Al", "Al", "Al", "Al", "Al", "Al", "Al", "N", "N", "N", "N", "N", "N", "N", "Ga", "Ga", "Ga", "Ga", "Ga", "Ga", "Ga", "N", "N", "N", "N", "N", "N", "N", "Al", "Al", "Al", "Al", "Al", "Al", "Al", "N", "N", "N", "N", "N", "N", "N", "Ga", "Ga", "Ga", "Ga", "Ga", "Ga", "Ga", "N", "N", "N", "N", "N", "N", "N", "Al", "Al", "Al", "Al", "Al", "Al", "Al", "N", "N", "N", "N", "N", "N", "N", "Ga", "Ga", "Ga", "Ga", "Ga", "Ga", "Ga", "N", "N", "N", "N", "N", "N", "N", "Al", "Al", "Al", "Al", "Al", "Al", "Al", "N", "N", "N", "N", "N", "N", "N", "Ge", "Y", "Y", "Y", "Y", "Ge", "Ge", "Ge", "Ge", "Y", "Y", "Y", "Y", "Ge", "Ge", "Ge", "Ge", "Y", "Y", "Y", "Y", "Ge", "Ge", "Ge", "Ge", "Y", "Y"], "cartesian_positions_angstrom": [[2.205, 2.907, -13.573], [1.94, 5.73, -13.483], [-4.435, 8.429, -13.48], [-4.219, 5.528, -13.431], [-3.474, 9.962, -11.687], [-2.158, 7.466, -11.191], [-0.301, 2.115, -11.143], [-4.844, 5.424, -11.219], [-1.857, 4.755, -10.136], [2.438, 2.813, -10.465], [-5.41, 7.738, -10.822], [-0.162, 3.942, -9.846], [0.714, 5.805, -10.864], [1.404, 1.308, -9.86], [0.018, 3.666, -7.952], [1.498, 0.96, -7.964], [-4.749, 8.214, -7.319], [0.025, 5.492, -7.273], [-1.578, 8.136, -7.256], [-1.542, 2.693, -7.294], [-3.114, 8.974, -8.239], [-3.119, 5.467, -7.191], [3.136, 3.586, -8.012], [-1.574, 6.351, -8.02], [-7.876, 8.09, -7.365], [1.558, 2.75, -7.251], [-4.715, 6.356, -7.585], [-3.088, 3.671, -7.923], [-4.73, 8.213, -5.39], [-3.122, 5.441, -5.315], [-1.601, 8.155, -5.362], [-1.557, 2.705, -5.393], [0.013, 5.46, -5.384], [-0.008, -0.022, -5.446], [1.568, 2.737, -5.379], [-6.31, 9.081, -4.823], [-4.727, 6.368, -4.829], [-3.154, 9.078, -4.806], [-3.128, 3.624, -4.798], [-1.56, 6.356, -4.783], [3.155, 3.62, -4.814], [-0.005, 3.643, -4.807], [-6.291, 9.08, -2.846], [-4.718, 6.356, -2.846], [-3.145, 9.08, -2.846], [-3.145, 3.632, -2.846], [-1.573, 6.356, -2.846], [3.145, 3.632, -2.846], [0.0, 3.632, -2.846], [-4.718, 8.172, -2.178], [-3.145, 5.448, -2.178], [-1.573, 8.172, -2.178], [-1.573, 2.724, -2.178], [0.0, 5.448, -2.178], [0.0, 0.0, -2.178], [1.573, 2.724, -2.178], [-4.718, 8.172, -0.286], [-3.145, 5.448, -0.286], [-1.573, 8.172, -0.286], [-1.573, 2.724, -0.286], [0.0, 5.448, -0.286], [0.0, 0.0, -0.286], [1.573, 2.724, -0.286], [-6.291, 9.08, 0.286], [-4.718, 6.356, 0.286], [-3.145, 9.08, 0.286], [-3.145, 3.632, 0.286], [-1.573, 6.356, 0.286], [3.145, 3.632, 0.286], [0.0, 3.632, 0.286], [-6.291, 9.08, 2.252], [-4.718, 6.356, 2.252], [-3.145, 9.08, 2.252], [-3.145, 3.632, 2.252], [-1.573, 6.356, 2.252], [3.145, 3.632, 2.252], [0.0, 3.632, 2.252], [-4.718, 8.172, 2.919], [-3.145, 5.448, 2.919], [-1.573, 8.172, 2.919], [-1.573, 2.724, 2.919], [0.0, 5.448, 2.919], [0.0, 0.0, 2.919], [1.573, 2.724, 2.919], [-4.718, 8.173, 4.812], [-3.145, 5.439, 4.818], [-1.573, 8.166, 4.811], [-1.573, 2.728, 4.822], [-0.001, 5.445, 4.818], [0.002, 0.002, 4.805], [1.57, 2.731, 4.812], [-6.294, 9.088, 5.375], [-4.72, 6.353, 5.373], [-3.142, 9.084, 5.378], [-3.152, 3.624, 5.404], [-1.573, 6.351, 5.39], [3.15, 3.63, 5.38], [0.001, 3.633, 5.403], [-4.726, 6.339, 7.327], [1.57, 0.939, 7.328], [3.164, 3.632, 7.334], [-3.136, 9.089, 7.335], [-1.568, 6.338, 7.358], [-0.0, 3.64, 7.384], [-3.173, 3.609, 7.385], [-4.729, 8.173, 7.94], [-3.155, 5.445, 7.996], [-1.582, 8.164, 7.998], [-1.578, 2.706, 8.006], [0.024, 0.012, 8.014], [1.602, 2.745, 8.019], [-0.025, 5.435, 8.082], [-4.733, 8.177, 9.793], [-3.14, 5.44, 9.879], [-1.568, 2.707, 9.891], [-1.642, 8.149, 9.89], [-7.785, 8.175, 9.907], [1.624, 2.787, 9.918], [-0.045, 5.398, 10.045], [-4.762, 6.368, 10.381], [-3.199, 9.075, 10.452], [-3.147, 3.621, 10.458], [-0.002, 3.53, 10.511], [1.633, 0.988, 10.543], [-1.632, 6.373, 10.576], [3.251, 3.616, 10.645], [-4.55, 6.494, 12.333], [-4.569, 9.522, 12.317], [-0.046, 1.852, 12.404], [-3.01, 3.876, 12.665], [-1.723, 7.045, 12.893], [-6.674, 7.438, 13.353], [-0.214, 4.613, 13.424], [-5.801, 9.02, 15.084], [0.445, 6.216, 15.286], [1.801, 3.669, 15.336], [-4.509, 6.355, 15.278], [-1.58, 4.132, 16.024], [-3.144, 9.599, 16.003], [-1.873, 6.998, 16.102], [-0.224, 1.569, 16.008], [-0.91, 8.6, 17.992], [0.673, 3.138, 18.007], [-5.882, 8.736, 18.179], [0.397, 6.005, 18.232], [-2.942, 6.483, 18.833], [3.352, 3.771, 18.772], [-3.22, 9.371, 19.006], [-1.632, 3.887, 18.946], [-7.01, 8.204, 20.92], [-0.626, 5.573, 21.03], [0.605, 2.957, 20.947], [-0.967, 8.37, 20.973]]}}, {"contact_face": "(001)", "contact_strains_percent": [1.6, -2.2], "area_angstrom2": 68.5, "formula": "Al32Ga32Ge22N67Y24", "electron_barrier_eV": 1.69, "hole_barrier_eV": 2.49, "interface_energy_J_per_m2": 1.18, "rough_electron_barrier_at_the_opposite_face_eV": 1.43, "k_mesh": [4, 4, 1], "largest_force_eV_per_angstrom": 0.096, "relaxation_settled": true, "thickest_mixed_layer_angstrom": 1.6, "contact_atoms": 46, "contact_atoms_over_3.6_angstrom_from_the_semiconductors": 30, "structure_from_the_learned_potential": {"lattice_angstrom": [[6.291, 5.448, 0.0], [-6.291, 5.448, 0.0], [-5.763, -0.114, 37.674]], "species": ["Ge", "Ge", "Ge", "Y", "Y", "Y", "N", "Ge", "Ge", "Y", "Ge", "Y", "Y", "N", "N", "N", "N", "Ga", "Ga", "Ga", "N", "N", "Ga", "Ga", "Ga", "Ga", "N", "N", "N", "N", "Ga", "Al", "Al", "Al", "Al", "Al", "Al", "Al", "Al", "N", "N", "N", "N", "N", "N", "N", "N", "Ga", "Ga", "Ga", "Ga", "Ga", "Ga", "Ga", "Ga", "N", "N", "N", "N", "N", "N", "N", "N", "Al", "Al", "Al", "Al", "Al", "Al", "Al", "Al", "N", "N", "N", "N", "N", "N", "N", "N", "Ga", "Ga", "Ga", "Ga", "Ga", "Ga", "Ga", "Ga", "N", "N", "N", "N", "N", "N", "N", "N", "Al", "Al", "Al", "Al", "Al", "Al", "Al", "Al", "N", "N", "N", "N", "N", "N", "N", "N", "Ga", "Ga", "Ga", "Ga", "Ga", "Ga", "Ga", "Ga", "N", "N", "N", "N", "N", "N", "N", "N", "Al", "Al", "Al", "Al", "Al", "Al", "Al", "Al", "N", "N", "N", "N", "N", "N", "N", "N", "Y", "Y", "Y", "Ge", "Ge", "Ge", "Ge", "Y", "Y", "Y", "Y", "Y", "Y", "Ge", "Ge", "Ge", "Y", "Y", "Y", "Ge", "Ge", "Ge", "Y", "Y", "Y", "Ge", "Ge", "Ge", "Y", "Y", "Y", "Ge", "Ge", "Ge"], "cartesian_positions_angstrom": [[0.546, 4.016, -13.313], [-3.69, 4.012, -13.311], [4.718, 4.31, -13.042], [-1.571, 1.734, -13.256], [-3.438, 7.186, -13.064], [0.292, 7.186, -13.059], [-1.575, 6.595, -11.946], [2.609, 7.839, -11.262], [0.536, 2.396, -11.265], [-1.574, 4.531, -11.128], [-1.575, 8.224, -10.931], [2.381, 4.728, -10.929], [-5.525, 4.727, -10.929], [0.384, 3.896, -10.025], [-3.529, 3.892, -10.024], [3.091, 5.564, -8.983], [-6.238, 5.562, -8.989], [0.072, 3.668, -8.137], [-3.216, 3.668, -8.136], [4.719, 6.442, -8.524], [-1.573, 2.674, -7.552], [-1.571, 8.377, -7.261], [-4.923, 6.288, -7.664], [1.778, 6.288, -7.664], [3.113, 4.009, -7.576], [0.036, 9.459, -7.573], [1.567, 2.747, -7.304], [-3.149, 5.489, -7.36], [1.577, 8.195, -7.302], [0.006, 5.49, -7.359], [-1.572, 6.521, -7.704], [-3.142, 5.433, -5.4], [-1.572, 8.21, -5.321], [-1.571, 2.689, -5.517], [-0.0, 5.434, -5.399], [1.595, 8.182, -5.38], [0.026, -0.007, -5.364], [1.552, 2.735, -5.381], [3.12, 5.441, -5.367], [-4.692, 6.368, -4.812], [3.129, 3.617, -4.785], [-3.113, 3.622, -4.864], [-1.573, 6.366, -4.878], [0.016, 9.066, -4.786], [4.719, 6.355, -4.848], [-0.032, 3.622, -4.864], [1.547, 6.368, -4.81], [-4.718, 6.356, -2.846], [3.145, 3.632, -2.846], [-3.145, 3.632, -2.846], [-1.573, 6.356, -2.846], [0.0, 9.08, -2.846], [4.718, 6.356, -2.846], [0.0, 3.632, -2.846], [1.573, 6.356, -2.846], [-3.145, 5.448, -2.178], [-1.573, 8.172, -2.178], [-1.573, 2.724, -2.178], [0.0, 5.448, -2.178], [1.573, 8.172, -2.178], [0.0, 0.0, -2.178], [1.573, 2.724, -2.178], [3.145, 5.448, -2.178], [-3.145, 5.448, -0.286], [-1.573, 8.172, -0.286], [-1.573, 2.724, -0.286], [0.0, 5.448, -0.286], [1.573, 8.172, -0.286], [0.0, 0.0, -0.286], [1.573, 2.724, -0.286], [3.145, 5.448, -0.286], [-4.718, 6.356, 0.286], [3.145, 3.632, 0.286], [-3.145, 3.632, 0.286], [-1.573, 6.356, 0.286], [0.0, 9.08, 0.286], [4.718, 6.356, 0.286], [0.0, 3.632, 0.286], [1.573, 6.356, 0.286], [-4.718, 6.356, 2.252], [3.145, 3.632, 2.252], [-3.145, 3.632, 2.252], [-1.573, 6.356, 2.252], [0.0, 9.08, 2.252], [4.718, 6.356, 2.252], [0.0, 3.632, 2.252], [1.573, 6.356, 2.252], [-3.145, 5.448, 2.919], [-1.573, 8.172, 2.919], [-1.573, 2.724, 2.919], [0.0, 5.448, 2.919], [1.573, 8.172, 2.919], [0.0, 0.0, 2.919], [1.573, 2.724, 2.919], [3.145, 5.448, 2.919], [-3.144, 5.445, 4.811], [-1.568, 8.165, 4.811], [-1.574, 2.727, 4.812], [0.001, 5.45, 4.808], [1.576, 8.175, 4.812], [0.001, 0.002, 4.808], [1.57, 2.717, 4.81], [3.147, 5.46, 4.802], [-4.717, 6.344, 5.404], [3.146, 3.641, 5.351], [-3.146, 3.634, 5.405], [-1.573, 6.345, 5.404], [0.002, 9.083, 5.386], [4.721, 6.359, 5.4], [-0.002, 3.635, 5.385], [1.57, 6.358, 5.399], [3.145, 3.658, 7.273], [-0.005, 3.649, 7.332], [0.004, 9.097, 7.333], [1.56, 6.367, 7.357], [4.731, 6.367, 7.357], [-3.145, 3.644, 7.369], [-4.71, 6.317, 7.37], [-1.58, 6.317, 7.37], [1.591, 2.726, 7.925], [-1.592, 8.174, 7.926], [3.145, 5.455, 8.019], [-1.566, 2.736, 8.025], [1.565, 8.184, 8.025], [0.015, 5.443, 8.069], [6.276, 5.443, 8.069], [-3.146, 5.435, 8.107], [1.609, 2.726, 9.748], [-1.609, 8.174, 9.749], [3.146, 5.472, 9.883], [-1.538, 2.781, 9.896], [1.539, 8.229, 9.896], [6.248, 5.41, 9.982], [0.044, 5.409, 9.982], [-3.144, 5.434, 10.061], [3.144, 3.64, 10.46], [-0.08, 9.012, 10.519], [0.08, 3.564, 10.519], [-4.754, 6.389, 10.514], [-1.538, 6.388, 10.515], [4.698, 6.424, 10.601], [1.591, 6.425, 10.606], [-3.145, 3.577, 10.622], [3.15, 7.239, 12.2], [-0.657, 7.534, 12.242], [0.672, 2.092, 12.248], [3.148, 4.016, 12.472], [-3.135, 7.661, 14.252], [1.148, 7.889, 14.431], [-1.137, 2.439, 14.43], [-3.138, 4.74, 14.375], [5.224, 4.794, 14.494], [1.077, 4.795, 14.498], [1.04, 1.712, 16.368], [-1.021, 7.159, 16.377], [3.148, 7.151, 16.469], [1.082, 9.647, 16.384], [-1.071, 4.191, 16.394], [3.152, 4.152, 16.389], [1.053, 4.664, 18.416], [5.255, 4.659, 18.414], [-3.142, 4.682, 18.428], [1.048, 7.672, 18.473], [-1.037, 2.237, 18.448], [-3.137, 7.669, 18.426], [1.056, 1.611, 20.406], [-1.048, 7.062, 20.432], [3.156, 7.058, 20.418], [1.064, 9.493, 20.423], [-1.042, 4.048, 20.429], [3.138, 4.048, 20.418], [1.028, 4.633, 22.468], [5.245, 4.628, 22.399], [-3.114, 4.634, 22.466], [1.099, 7.634, 22.461], [-1.04, 2.222, 22.385], [-3.188, 7.637, 22.456]]}, "structure_relaxed_in_r2scan": {"lattice_angstrom": [[6.291, 5.448, 0.0], [-6.291, 5.448, 0.0], [-5.77, -0.126, 37.364]], "species": ["Ge", "Ge", "Ge", "Y", "Y", "Y", "N", "Ge", "Ge", "Y", "Ge", "Y", "Y", "N", "N", "N", "N", "Ga", "Ga", "Ga", "N", "N", "Ga", "Ga", "Ga", "Ga", "N", "N", "N", "N", "Ga", "Al", "Al", "Al", "Al", "Al", "Al", "Al", "Al", "N", "N", "N", "N", "N", "N", "N", "N", "Ga", "Ga", "Ga", "Ga", "Ga", "Ga", "Ga", "Ga", "N", "N", "N", "N", "N", "N", "N", "N", "Al", "Al", "Al", "Al", "Al", "Al", "Al", "Al", "N", "N", "N", "N", "N", "N", "N", "N", "Ga", "Ga", "Ga", "Ga", "Ga", "Ga", "Ga", "Ga", "N", "N", "N", "N", "N", "N", "N", "N", "Al", "Al", "Al", "Al", "Al", "Al", "Al", "Al", "N", "N", "N", "N", "N", "N", "N", "N", "Ga", "Ga", "Ga", "Ga", "Ga", "Ga", "Ga", "Ga", "N", "N", "N", "N", "N", "N", "N", "N", "Al", "Al", "Al", "Al", "Al", "Al", "Al", "Al", "N", "N", "N", "N", "N", "N", "N", "N", "Y", "Y", "Y", "Ge", "Ge", "Ge", "Ge", "Y", "Y", "Y", "Y", "Y", "Y", "Ge", "Ge", "Ge", "Y", "Y", "Y", "Ge", "Ge", "Ge", "Y", "Y", "Y", "Ge", "Ge", "Ge", "Y", "Y", "Y", "Ge", "Ge", "Ge"], "cartesian_positions_angstrom": [[0.514, 4.041, -13.05], [-3.663, 4.016, -13.045], [4.726, 4.213, -12.872], [-1.572, 1.659, -12.832], [-3.458, 7.121, -12.781], [0.314, 7.117, -12.77], [-1.577, 6.579, -11.696], [2.476, 7.411, -10.553], [0.669, 1.961, -10.555], [-1.571, 4.488, -10.849], [-1.576, 7.766, -10.129], [2.316, 4.544, -10.752], [-5.464, 4.543, -10.758], [0.391, 3.74, -9.837], [-3.535, 3.74, -9.838], [3.144, 5.442, -7.309], [-6.289, 5.442, -7.307], [0.072, 3.686, -7.95], [-3.218, 3.686, -7.95], [4.719, 6.388, -7.808], [-1.573, 2.78, -7.347], [-1.572, 8.182, -7.162], [-4.75, 6.41, -8.095], [1.603, 6.41, -8.098], [3.188, 3.58, -7.914], [-0.041, 9.028, -7.916], [1.588, 2.719, -7.254], [-3.172, 5.505, -7.316], [1.557, 8.167, -7.253], [0.026, 5.504, -7.315], [-1.572, 6.41, -7.984], [-3.152, 5.472, -5.412], [-1.572, 8.178, -5.317], [-1.573, 2.756, -5.405], [0.006, 5.472, -5.411], [1.57, 8.17, -5.375], [0.013, -0.0, -5.38], [1.575, 2.722, -5.375], [3.132, 5.448, -5.381], [-4.721, 6.36, -4.805], [3.138, 3.643, -4.792], [-3.145, 3.647, -4.827], [-1.573, 6.354, -4.803], [0.008, 9.091, -4.792], [4.718, 6.37, -4.845], [-0.0, 3.647, -4.827], [1.575, 6.36, -4.805], [-4.718, 6.356, -2.846], [3.145, 3.632, -2.846], [-3.145, 3.632, -2.846], [-1.573, 6.356, -2.846], [0.0, 9.08, -2.846], [4.718, 6.356, -2.846], [0.0, 3.632, -2.846], [1.573, 6.356, -2.846], [-3.145, 5.448, -2.178], [-1.573, 8.172, -2.178], [-1.573, 2.724, -2.178], [0.0, 5.448, -2.178], [1.573, 8.172, -2.178], [0.0, 0.0, -2.178], [1.573, 2.724, -2.178], [3.145, 5.448, -2.178], [-3.145, 5.448, -0.286], [-1.573, 8.172, -0.286], [-1.573, 2.724, -0.286], [0.0, 5.448, -0.286], [1.573, 8.172, -0.286], [0.0, 0.0, -0.286], [1.573, 2.724, -0.286], [3.145, 5.448, -0.286], [-4.718, 6.356, 0.286], [3.145, 3.632, 0.286], [-3.145, 3.632, 0.286], [-1.573, 6.356, 0.286], [0.0, 9.08, 0.286], [4.718, 6.356, 0.286], [0.0, 3.632, 0.286], [1.573, 6.356, 0.286], [-4.718, 6.356, 2.252], [3.145, 3.632, 2.252], [-3.145, 3.632, 2.252], [-1.573, 6.356, 2.252], [0.0, 9.08, 2.252], [4.718, 6.356, 2.252], [0.0, 3.632, 2.252], [1.573, 6.356, 2.252], [-3.145, 5.448, 2.919], [-1.573, 8.172, 2.919], [-1.573, 2.724, 2.919], [0.0, 5.448, 2.919], [1.573, 8.172, 2.919], [0.0, 0.0, 2.919], [1.573, 2.724, 2.919], [3.145, 5.448, 2.919], [-3.145, 5.446, 4.815], [-1.568, 8.166, 4.814], [-1.575, 2.729, 4.816], [-0.0, 5.451, 4.812], [1.576, 8.177, 4.816], [0.002, 0.003, 4.812], [1.569, 2.718, 4.814], [3.146, 5.46, 4.805], [-4.716, 6.347, 5.399], [3.146, 3.643, 5.35], [-3.145, 3.636, 5.399], [-1.573, 6.347, 5.399], [0.002, 9.085, 5.38], [4.72, 6.36, 5.393], [-0.001, 3.637, 5.38], [1.572, 6.36, 5.393], [3.146, 3.659, 7.281], [-0.001, 3.65, 7.337], [0.004, 9.098, 7.337], [1.563, 6.37, 7.358], [4.73, 6.37, 7.358], [-3.144, 3.649, 7.371], [-4.71, 6.319, 7.376], [-1.578, 6.319, 7.376], [1.594, 2.727, 7.919], [-1.591, 8.175, 7.919], [3.146, 5.458, 8.012], [-1.565, 2.739, 8.009], [1.567, 8.187, 8.01], [0.02, 5.446, 8.053], [6.274, 5.446, 8.053], [-3.144, 5.439, 8.094], [1.608, 2.73, 9.757], [-1.606, 8.178, 9.756], [3.147, 5.478, 9.89], [-1.535, 2.784, 9.899], [1.541, 8.232, 9.9], [6.249, 5.413, 9.986], [0.045, 5.412, 9.986], [-3.143, 5.433, 10.075], [3.147, 3.643, 10.454], [-0.079, 9.021, 10.497], [0.083, 3.572, 10.497], [-4.754, 6.389, 10.496], [-1.533, 6.39, 10.497], [4.7, 6.43, 10.585], [1.594, 6.431, 10.588], [-3.143, 3.574, 10.599], [3.153, 7.233, 12.219], [-0.65, 7.532, 12.245], [0.662, 2.08, 12.252], [3.144, 4.022, 12.46], [-3.141, 7.54, 14.143], [1.111, 7.905, 14.432], [-1.106, 2.462, 14.429], [-3.148, 4.705, 14.426], [5.232, 4.784, 14.503], [1.07, 4.785, 14.505], [1.054, 1.73, 16.362], [-1.055, 7.17, 16.371], [3.15, 7.18, 16.448], [1.067, 9.633, 16.428], [-1.065, 4.203, 16.436], [3.151, 4.225, 16.387], [1.061, 4.663, 18.394], [5.234, 4.647, 18.396], [-3.146, 4.666, 18.431], [1.039, 7.646, 18.454], [-1.035, 2.206, 18.461], [-3.149, 7.651, 18.431], [1.061, 1.618, 20.413], [-1.058, 7.059, 20.407], [3.149, 7.067, 20.438], [1.052, 9.455, 20.399], [-1.039, 4.04, 20.41], [3.138, 4.022, 20.391], [1.066, 4.627, 22.478], [5.235, 4.588, 22.391], [-3.153, 4.625, 22.488], [1.061, 7.621, 22.449], [-1.042, 2.329, 22.389], [-3.163, 7.594, 22.478]]}}, {"contact_face": "(111)", "contact_strains_percent": [-0.8, -6.8], "area_angstrom2": 60.0, "formula": "Al28Ga28Ge18N60Y21", "electron_barrier_eV": 1.6, "hole_barrier_eV": 2.59, "interface_energy_J_per_m2": 0.91, "rough_electron_barrier_at_the_opposite_face_eV": 1.96, "k_mesh": [6, 2, 1], "largest_force_eV_per_angstrom": 0.325, "relaxation_settled": true, "thickest_mixed_layer_angstrom": 2.0, "contact_atoms": 39, "contact_atoms_over_3.6_angstrom_from_the_semiconductors": 23, "structure_from_the_learned_potential": {"lattice_angstrom": [[4.718, 2.724, 0.0], [-7.864, 8.172, 0.0], [0.534, -1.783, 36.477]], "species": ["Ge", "Y", "Ge", "Y", "Ge", "Ge", "Y", "N", "Y", "Y", "Y", "Ge", "Y", "N", "N", "N", "Ga", "N", "Ga", "N", "Ga", "N", "N", "N", "Ga", "Ga", "Ga", "Ga", "N", "N", "Al", "Al", "Al", "Al", "Al", "Al", "Al", "N", "N", "N", "N", "N", "N", "N", "Ga", "Ga", "Ga", "Ga", "Ga", "Ga", "Ga", "N", "N", "N", "N", "N", "N", "N", "Al", "Al", "Al", "Al", "Al", "Al", "Al", "N", "N", "N", "N", "N", "N", "N", "Ga", "Ga", "Ga", "Ga", "Ga", "Ga", "Ga", "N", "N", "N", "N", "N", "N", "N", "Al", "Al", "Al", "Al", "Al", "Al", "Al", "N", "N", "N", "N", "N", "N", "N", "Ga", "Ga", "Ga", "Ga", "Ga", "Ga", "Ga", "N", "N", "N", "N", "N", "N", "N", "Al", "Al", "Al", "Al", "Al", "Al", "Al", "N", "N", "N", "N", "N", "N", "N", "Y", "Ge", "Y", "Y", "Y", "Ge", "Ge", "Ge", "Ge", "Y", "Y", "Y", "Y", "Ge", "Ge", "Ge", "Ge", "Y", "Y", "Y", "Y", "Ge", "Ge", "Ge", "Ge", "Y", "Y"], "cartesian_positions_angstrom": [[0.906, 4.015, -14.79], [-4.972, 6.24, -14.882], [-2.96, 8.201, -14.612], [-1.127, 2.173, -14.538], [-3.281, 4.296, -13.08], [-4.888, 8.693, -13.0], [-2.731, 10.479, -12.568], [-0.436, 1.65, -12.358], [1.556, 2.966, -12.177], [-3.51, 6.719, -11.431], [-1.397, 3.143, -11.068], [-1.843, 8.715, -10.274], [0.117, 6.358, -10.465], [0.6, 4.108, -10.473], [-1.92, 6.672, -9.894], [-4.743, 5.961, -9.802], [0.226, 3.742, -8.53], [-1.506, 2.79, -8.885], [-4.636, 6.264, -7.939], [0.073, 5.448, -7.51], [-1.601, 6.427, -7.955], [-4.612, 8.161, -7.35], [-0.005, 0.086, -7.318], [1.593, 2.821, -7.434], [-2.781, 3.491, -7.526], [3.199, 4.007, -7.61], [-6.207, 9.116, -7.584], [-3.03, 9.128, -8.057], [-1.529, 8.198, -7.199], [-3.043, 5.389, -7.234], [-4.656, 8.16, -5.391], [-3.126, 5.452, -5.344], [-1.544, 8.175, -5.349], [-1.616, 2.7, -5.333], [-0.021, 5.43, -5.473], [-0.003, -0.016, -5.372], [1.535, 2.774, -5.426], [-6.275, 9.097, -4.923], [-4.693, 6.373, -4.81], [-3.126, 9.087, -4.811], [-3.193, 3.626, -4.808], [-1.55, 6.348, -4.823], [3.135, 3.592, -4.805], [-0.026, 3.634, -4.849], [-6.291, 9.08, -2.846], [-4.718, 6.356, -2.846], [-3.145, 9.08, -2.846], [-3.145, 3.632, -2.846], [-1.573, 6.356, -2.846], [3.145, 3.632, -2.846], [0.0, 3.632, -2.846], [-4.718, 8.172, -2.178], [-3.145, 5.448, -2.178], [-1.573, 8.172, -2.178], [-1.573, 2.724, -2.178], [0.0, 5.448, -2.178], [0.0, 0.0, -2.178], [1.573, 2.724, -2.178], [-4.718, 8.172, -0.286], [-3.145, 5.448, -0.286], [-1.573, 8.172, -0.286], [-1.573, 2.724, -0.286], [0.0, 5.448, -0.286], [0.0, 0.0, -0.286], [1.573, 2.724, -0.286], [-6.291, 9.08, 0.286], [-4.718, 6.356, 0.286], [-3.145, 9.08, 0.286], [-3.145, 3.632, 0.286], [-1.573, 6.356, 0.286], [3.145, 3.632, 0.286], [0.0, 3.632, 0.286], [-6.291, 9.08, 2.252], [-4.718, 6.356, 2.252], [-3.145, 9.08, 2.252], [-3.145, 3.632, 2.252], [-1.573, 6.356, 2.252], [3.145, 3.632, 2.252], [0.0, 3.632, 2.252], [-4.718, 8.172, 2.919], [-3.145, 5.448, 2.919], [-1.573, 8.172, 2.919], [-1.573, 2.724, 2.919], [0.0, 5.448, 2.919], [0.0, 0.0, 2.919], [1.573, 2.724, 2.919], [-4.716, 8.169, 4.803], [-3.14, 5.445, 4.811], [-1.568, 8.172, 4.798], [-1.576, 2.726, 4.809], [0.006, 5.449, 4.814], [-0.004, 0.002, 4.81], [1.57, 2.729, 4.807], [-6.289, 9.081, 5.376], [-4.716, 6.351, 5.389], [-3.14, 9.073, 5.382], [-3.144, 3.633, 5.413], [-1.569, 6.362, 5.392], [3.139, 3.636, 5.396], [-0.007, 3.631, 5.396], [1.57, 0.913, 7.318], [-3.134, 9.064, 7.323], [-4.704, 6.348, 7.334], [-1.558, 6.377, 7.339], [-0.028, 3.619, 7.351], [3.124, 3.648, 7.356], [-3.136, 3.635, 7.382], [-3.15, 10.883, 7.963], [-4.721, 8.164, 7.993], [-0.015, 5.44, 8.018], [1.552, 2.718, 8.02], [-3.118, 5.477, 8.027], [-1.554, 8.189, 8.062], [-1.581, 2.722, 8.083], [-3.183, 10.837, 9.805], [-4.715, 8.15, 9.847], [0.005, 5.409, 9.879], [1.544, 2.742, 9.895], [-3.049, 5.487, 9.898], [-1.546, 8.254, 9.945], [-1.616, 2.725, 10.014], [-6.325, 9.031, 10.414], [-3.216, 3.692, 10.474], [3.146, 3.578, 10.483], [-3.196, 9.06, 10.532], [-0.007, 3.631, 10.6], [-4.612, 6.361, 10.629], [-1.515, 6.446, 10.659], [0.14, 7.086, 12.222], [-6.118, 9.061, 12.37], [-3.449, 7.622, 12.486], [3.721, 2.902, 12.575], [0.235, 3.526, 12.918], [-6.213, 6.769, 13.386], [-2.372, 2.684, 13.478], [0.556, 5.774, 15.125], [-3.276, 9.868, 15.168], [-2.088, 4.953, 15.403], [-5.958, 9.082, 15.332], [3.151, 4.182, 16.015], [-0.734, 8.284, 15.941], [-3.409, 7.476, 16.092], [0.467, 3.377, 16.164], [-5.146, 7.977, 17.945], [-1.243, 3.85, 18.088], [0.794, 5.776, 18.205], [-3.089, 9.872, 18.149], [1.317, 2.27, 18.782], [-2.608, 6.359, 18.813], [-5.274, 5.54, 18.957], [-1.341, 1.447, 18.987], [-2.32, 8.782, 20.805], [1.647, 4.64, 20.811], [-1.03, 3.855, 21.241], [-4.987, 7.988, 20.881]]}, "structure_relaxed_in_r2scan": {"lattice_angstrom": [[4.718, 2.724, 0.0], [-7.864, 8.172, 0.0], [0.743, -1.571, 36.189]], "species": ["Ge", "Y", "Ge", "Y", "Ge", "Ge", "Y", "N", "Y", "Y", "Y", "Ge", "Y", "N", "N", "N", "Ga", "N", "Ga", "N", "Ga", "N", "N", "N", "Ga", "Ga", "Ga", "Ga", "N", "N", "Al", "Al", "Al", "Al", "Al", "Al", "Al", "N", "N", "N", "N", "N", "N", "N", "Ga", "Ga", "Ga", "Ga", "Ga", "Ga", "Ga", "N", "N", "N", "N", "N", "N", "N", "Al", "Al", "Al", "Al", "Al", "Al", "Al", "N", "N", "N", "N", "N", "N", "N", "Ga", "Ga", "Ga", "Ga", "Ga", "Ga", "Ga", "N", "N", "N", "N", "N", "N", "N", "Al", "Al", "Al", "Al", "Al", "Al", "Al", "N", "N", "N", "N", "N", "N", "N", "Ga", "Ga", "Ga", "Ga", "Ga", "Ga", "Ga", "N", "N", "N", "N", "N", "N", "N", "Al", "Al", "Al", "Al", "Al", "Al", "Al", "N", "N", "N", "N", "N", "N", "N", "Y", "Ge", "Y", "Y", "Y", "Ge", "Ge", "Ge", "Ge", "Y", "Y", "Y", "Y", "Ge", "Ge", "Ge", "Ge", "Y", "Y", "Y", "Y", "Ge", "Ge", "Ge", "Ge", "Y", "Y"], "cartesian_positions_angstrom": [[0.696, 3.858, -14.508], [-5.233, 6.042, -14.558], [-3.228, 8.046, -14.363], [-1.35, 2.042, -14.219], [-3.258, 4.089, -12.911], [-5.133, 8.523, -12.785], [-3.012, 10.343, -12.32], [-0.588, 1.554, -12.142], [1.266, 2.794, -11.809], [-3.628, 6.528, -11.314], [-1.629, 2.651, -10.48], [-2.021, 8.591, -10.182], [-0.159, 6.094, -10.52], [0.186, 3.836, -10.111], [-2.095, 6.644, -9.772], [-4.927, 5.905, -9.77], [0.068, 3.687, -8.09], [-1.518, 2.736, -7.427], [-4.723, 6.268, -7.926], [-0.036, 5.468, -7.352], [-1.682, 6.406, -7.873], [-4.677, 8.148, -7.311], [-0.018, -0.026, -7.252], [1.594, 2.755, -7.318], [-3.139, 3.694, -8.075], [3.198, 3.557, -8.241], [-6.289, 9.077, -7.538], [-3.074, 9.074, -7.986], [-1.577, 8.177, -7.143], [-3.165, 5.434, -7.197], [-4.686, 8.15, -5.371], [-3.14, 5.424, -5.349], [-1.57, 8.172, -5.318], [-1.565, 2.728, -5.488], [-0.004, 5.457, -5.434], [-0.032, -0.006, -5.36], [1.574, 2.776, -5.395], [-6.284, 9.09, -4.852], [-4.706, 6.359, -4.776], [-3.155, 9.086, -4.78], [-3.139, 3.605, -4.816], [-1.567, 6.348, -4.783], [3.143, 3.651, -4.812], [-0.007, 3.639, -4.833], [-6.291, 9.08, -2.846], [-4.718, 6.356, -2.846], [-3.145, 9.08, -2.846], [-3.145, 3.632, -2.846], [-1.573, 6.356, -2.846], [3.145, 3.632, -2.846], [0.0, 3.632, -2.846], [-4.718, 8.172, -2.178], [-3.145, 5.448, -2.178], [-1.573, 8.172, -2.178], [-1.573, 2.724, -2.178], [0.0, 5.448, -2.178], [0.0, 0.0, -2.178], [1.573, 2.724, -2.178], [-4.718, 8.172, -0.286], [-3.145, 5.448, -0.286], [-1.573, 8.172, -0.286], [-1.573, 2.724, -0.286], [0.0, 5.448, -0.286], [0.0, 0.0, -0.286], [1.573, 2.724, -0.286], [-6.291, 9.08, 0.286], [-4.718, 6.356, 0.286], [-3.145, 9.08, 0.286], [-3.145, 3.632, 0.286], [-1.573, 6.356, 0.286], [3.145, 3.632, 0.286], [0.0, 3.632, 0.286], [-6.291, 9.08, 2.252], [-4.718, 6.356, 2.252], [-3.145, 9.08, 2.252], [-3.145, 3.632, 2.252], [-1.573, 6.356, 2.252], [3.145, 3.632, 2.252], [0.0, 3.632, 2.252], [-4.718, 8.172, 2.919], [-3.145, 5.448, 2.919], [-1.573, 8.172, 2.919], [-1.573, 2.724, 2.919], [0.0, 5.448, 2.919], [0.0, 0.0, 2.919], [1.573, 2.724, 2.919], [-4.718, 8.17, 4.807], [-3.141, 5.444, 4.814], [-1.57, 8.171, 4.802], [-1.578, 2.725, 4.814], [0.004, 5.448, 4.818], [-0.005, 0.002, 4.813], [1.569, 2.727, 4.811], [-6.29, 9.08, 5.373], [-4.716, 6.352, 5.38], [-3.141, 9.074, 5.377], [-3.144, 3.633, 5.406], [-1.569, 6.363, 5.384], [3.139, 3.635, 5.391], [-0.006, 3.63, 5.39], [1.568, 0.91, 7.325], [-3.135, 9.064, 7.329], [-4.703, 6.347, 7.332], [-1.558, 6.375, 7.338], [-0.026, 3.616, 7.353], [3.124, 3.645, 7.36], [-3.137, 3.634, 7.387], [-3.151, 10.883, 7.954], [-4.721, 8.161, 7.974], [-0.014, 5.437, 8.002], [1.554, 2.715, 8.007], [-3.119, 5.476, 8.008], [-1.552, 8.187, 8.039], [-1.581, 2.719, 8.067], [-3.185, 10.834, 9.814], [-4.713, 8.146, 9.845], [0.0, 5.408, 9.88], [1.542, 2.734, 9.9], [-3.056, 5.485, 9.897], [-1.55, 8.242, 9.942], [-1.622, 2.725, 10.017], [-6.321, 9.024, 10.388], [-3.22, 3.691, 10.443], [3.142, 3.579, 10.47], [-3.194, 9.053, 10.492], [-0.008, 3.625, 10.574], [-4.614, 6.358, 10.6], [-1.52, 6.436, 10.625], [0.119, 7.087, 12.232], [-6.108, 9.086, 12.351], [-3.473, 7.632, 12.506], [3.697, 2.955, 12.595], [0.243, 3.544, 12.913], [-6.237, 6.787, 13.375], [-2.408, 2.772, 13.456], [0.545, 5.841, 15.12], [-3.289, 9.934, 15.169], [-2.091, 5.008, 15.398], [-5.969, 9.155, 15.294], [3.144, 4.242, 15.994], [-0.734, 8.347, 15.921], [-3.409, 7.527, 16.013], [0.475, 3.41, 16.112], [-5.168, 8.057, 17.911], [-1.249, 3.912, 18.035], [0.777, 5.837, 18.188], [-3.101, 9.927, 18.129], [1.308, 2.336, 18.771], [-2.635, 6.418, 18.769], [-5.299, 5.601, 18.947], [-1.35, 1.52, 18.988], [-2.351, 8.846, 20.768], [1.603, 4.721, 20.795], [-1.062, 3.918, 21.107], [-5.009, 8.055, 20.848]]}}, {"contact_face": "(001)", "contact_strains_percent": [-0.6, -6.3], "area_angstrom2": 42.8, "formula": "Al23Ga21Ge14N45Y17", "electron_barrier_eV": 1.48, "hole_barrier_eV": 2.7, "interface_energy_J_per_m2": 1.18, "rough_electron_barrier_at_the_opposite_face_eV": 1.44, "k_mesh": [6, 4, 1], "largest_force_eV_per_angstrom": 0.244, "relaxation_settled": true, "thickest_mixed_layer_angstrom": 4.6, "contact_atoms": 31, "contact_atoms_over_3.6_angstrom_from_the_semiconductors": 15, "structure_from_the_learned_potential": {"lattice_angstrom": [[4.718, 2.724, 0.0], [-6.291, 5.448, 0.0], [-0.035, -4.178, 39.888]], "species": ["Y", "Y", "Ge", "Ge", "Ge", "Ge", "Y", "Y", "Y", "N", "Al", "N", "N", "Al", "N", "Al", "N", "Al", "Ga", "N", "Ga", "N", "N", "N", "N", "Ga", "Ga", "Ga", "Al", "Al", "Al", "Al", "Al", "N", "N", "N", "N", "N", "Ga", "Ga", "Ga", "Ga", "Ga", "N", "N", "N", "N", "N", "Al", "Al", "Al", "Al", "Al", "N", "N", "N", "N", "N", "Ga", "Ga", "Ga", "Ga", "Ga", "N", "N", "N", "N", "N", "Al", "Al", "Al", "Al", "Al", "N", "N", "N", "N", "N", "Ga", "Ga", "Ga", "Ga", "Ga", "N", "N", "N", "N", "N", "Al", "Al", "Al", "Al", "Y", "N", "N", "N", "N", "N", "Y", "Y", "Y", "Ge", "Ga", "Ge", "Y", "Y", "Ge", "Ge", "Ge", "Ge", "Y", "Y", "Y", "Y", "Ge", "Ge", "Ge", "Ge", "Y", "Y"], "cartesian_positions_angstrom": [[1.394, 2.142, -15.592], [-1.88, 4.893, -15.655], [1.146, 5.322, -15.594], [-1.94, 8.079, -15.779], [0.224, 4.131, -13.491], [-3.443, 6.266, -13.465], [-1.423, 1.669, -13.688], [-0.604, 6.924, -13.401], [1.742, 2.674, -11.396], [-0.968, 1.212, -11.364], [-2.82, 5.507, -11.032], [-2.857, 3.695, -10.206], [-1.164, 6.47, -11.086], [-1.256, 2.867, -10.608], [-4.25, 6.339, -10.19], [-1.263, 8.238, -10.46], [0.196, 3.786, -9.989], [0.322, 5.474, -10.727], [-4.522, 6.444, -8.263], [4.749, 2.797, -8.664], [0.123, 3.716, -8.018], [-1.467, 2.748, -7.353], [0.084, 5.554, -7.352], [1.643, 2.718, -7.347], [-3.09, 5.502, -7.35], [3.42, 3.53, -7.501], [-1.512, 6.674, -7.512], [-3.015, 3.703, -8.054], [-3.168, 5.445, -5.415], [-1.558, 2.765, -5.399], [0.046, 5.45, -5.4], [-0.033, -0.019, -5.312], [1.559, 2.697, -5.413], [-4.73, 6.346, -4.823], [-3.132, 3.646, -4.837], [-1.566, 6.311, -4.812], [3.11, 3.659, -4.815], [0.017, 3.637, -4.847], [-4.718, 6.356, -2.846], [-3.145, 3.632, -2.846], [-1.573, 6.356, -2.846], [3.145, 3.632, -2.846], [0.0, 3.632, -2.846], [-3.145, 5.448, -2.178], [-1.573, 2.724, -2.178], [0.0, 5.448, -2.178], [0.0, 0.0, -2.178], [1.573, 2.724, -2.178], [-3.145, 5.448, -0.286], [-1.573, 2.724, -0.286], [0.0, 5.448, -0.286], [0.0, 0.0, -0.286], [1.573, 2.724, -0.286], [-4.718, 6.356, 0.286], [-3.145, 3.632, 0.286], [-1.573, 6.356, 0.286], [3.145, 3.632, 0.286], [0.0, 3.632, 0.286], [-4.718, 6.356, 2.252], [-3.145, 3.632, 2.252], [-1.573, 6.356, 2.252], [3.145, 3.632, 2.252], [0.0, 3.632, 2.252], [-3.145, 5.448, 2.919], [-1.573, 2.724, 2.919], [0.0, 5.448, 2.919], [0.0, 0.0, 2.919], [1.573, 2.724, 2.919], [-3.146, 5.45, 4.807], [-1.576, 2.721, 4.822], [0.003, 5.45, 4.799], [0.002, 0.001, 4.804], [1.577, 2.723, 4.799], [-4.72, 6.361, 5.401], [-3.158, 3.639, 5.394], [-1.569, 6.357, 5.388], [3.146, 3.614, 5.4], [0.01, 3.635, 5.378], [-1.561, 6.364, 7.328], [1.574, 0.925, 7.348], [-0.0, 3.625, 7.318], [3.145, 3.614, 7.356], [-3.156, 3.642, 7.351], [-3.131, 5.483, 8.017], [4.745, 2.719, 8.055], [-0.02, 5.425, 8.047], [-1.574, 2.72, 7.916], [1.549, 2.73, 8.088], [-3.132, 5.549, 9.882], [-1.482, 8.139, 9.93], [-0.04, 5.421, 9.92], [1.556, 2.69, 9.98], [-1.624, 2.682, 10.139], [-3.403, 3.833, 10.483], [-1.56, 6.361, 10.701], [-4.676, 6.348, 10.668], [3.2, 3.301, 10.621], [0.209, 3.76, 10.856], [-4.506, 4.263, 12.258], [3.077, 2.067, 12.381], [-0.225, 3.465, 13.185], [-2.875, 2.48, 13.932], [-3.058, 5.822, 14.834], [0.66, 0.8, 13.974], [-1.769, 0.698, 15.953], [-5.031, 3.557, 15.884], [1.105, 1.225, 16.351], [-1.944, 3.792, 15.964], [0.08, -0.212, 18.144], [-3.052, 2.556, 18.034], [-3.158, 5.675, 18.108], [-0.068, 3.044, 18.19], [-1.838, 0.736, 20.171], [-4.977, 3.454, 20.145], [1.177, 1.166, 20.148], [-2.003, 3.892, 20.139], [0.092, -0.2, 22.239], [-3.071, 2.539, 22.193], [-3.207, 5.698, 22.203], [-0.068, 2.962, 22.156]]}, "structure_relaxed_in_r2scan": {"lattice_angstrom": [[4.718, 2.724, 0.0], [-6.291, 5.448, 0.0], [-0.374, -4.573, 39.584]], "species": ["Y", "Y", "Ge", "Ge", "Ge", "Ge", "Y", "Y", "Y", "N", "Al", "N", "N", "Al", "N", "Al", "N", "Al", "Ga", "N", "Ga", "N", "N", "N", "N", "Ga", "Ga", "Ga", "Al", "Al", "Al", "Al", "Al", "N", "N", "N", "N", "N", "Ga", "Ga", "Ga", "Ga", "Ga", "N", "N", "N", "N", "N", "Al", "Al", "Al", "Al", "Al", "N", "N", "N", "N", "N", "Ga", "Ga", "Ga", "Ga", "Ga", "N", "N", "N", "N", "N", "Al", "Al", "Al", "Al", "Al", "N", "N", "N", "N", "N", "Ga", "Ga", "Ga", "Ga", "Ga", "N", "N", "N", "N", "N", "Al", "Al", "Al", "Al", "Y", "N", "N", "N", "N", "N", "Y", "Y", "Y", "Ge", "Ga", "Ge", "Y", "Y", "Ge", "Ge", "Ge", "Ge", "Y", "Y", "Y", "Y", "Ge", "Ge", "Ge", "Ge", "Y", "Y"], "cartesian_positions_angstrom": [[1.588, 2.476, -15.281], [-1.613, 5.226, -15.357], [1.421, 5.639, -15.444], [-1.684, 8.396, -15.513], [0.014, 4.284, -13.02], [-2.912, 6.801, -13.0], [-1.432, 1.777, -13.47], [0.048, 7.308, -13.419], [1.5, 2.642, -11.006], [-1.481, 0.988, -9.962], [-3.144, 5.45, -10.538], [-3.156, 3.635, -9.972], [-1.582, 6.324, -9.924], [-1.531, 2.81, -10.432], [-4.73, 6.171, -9.879], [-1.597, 8.114, -10.49], [-0.07, 3.72, -9.784], [-0.004, 5.422, -10.458], [-4.729, 6.341, -7.952], [4.699, 2.729, -7.285], [0.009, 3.635, -7.892], [-1.587, 2.718, -7.278], [0.009, 5.466, -7.266], [1.588, 2.71, -7.283], [-3.139, 5.448, -7.285], [3.14, 3.635, -7.968], [-1.567, 6.349, -7.946], [-3.146, 3.642, -7.951], [-3.143, 5.446, -5.387], [-1.577, 2.721, -5.383], [0.005, 5.456, -5.376], [-0.001, -0.003, -5.386], [1.581, 2.72, -5.386], [-4.717, 6.353, -4.81], [-3.142, 3.635, -4.802], [-1.573, 6.355, -4.807], [3.15, 3.63, -4.807], [0.002, 3.632, -4.815], [-4.718, 6.356, -2.846], [-3.145, 3.632, -2.846], [-1.573, 6.356, -2.846], [3.145, 3.632, -2.846], [0.0, 3.632, -2.846], [-3.145, 5.448, -2.178], [-1.573, 2.724, -2.178], [0.0, 5.448, -2.178], [0.0, 0.0, -2.178], [1.573, 2.724, -2.178], [-3.145, 5.448, -0.286], [-1.573, 2.724, -0.286], [0.0, 5.448, -0.286], [0.0, 0.0, -0.286], [1.573, 2.724, -0.286], [-4.718, 6.356, 0.286], [-3.145, 3.632, 0.286], [-1.573, 6.356, 0.286], [3.145, 3.632, 0.286], [0.0, 3.632, 0.286], [-4.718, 6.356, 2.252], [-3.145, 3.632, 2.252], [-1.573, 6.356, 2.252], [3.145, 3.632, 2.252], [0.0, 3.632, 2.252], [-3.145, 5.448, 2.919], [-1.573, 2.724, 2.919], [0.0, 5.448, 2.919], [0.0, 0.0, 2.919], [1.573, 2.724, 2.919], [-3.147, 5.448, 4.813], [-1.577, 2.721, 4.826], [0.005, 5.449, 4.808], [-0.001, 0.003, 4.81], [1.576, 2.725, 4.807], [-4.72, 6.362, 5.387], [-3.153, 3.637, 5.394], [-1.567, 6.358, 5.373], [3.145, 3.62, 5.399], [0.007, 3.632, 5.376], [-1.559, 6.364, 7.32], [1.575, 0.926, 7.345], [-0.006, 3.616, 7.332], [3.144, 3.619, 7.375], [-3.149, 3.639, 7.372], [-3.129, 5.487, 7.987], [4.747, 2.717, 8.026], [-0.018, 5.424, 8.012], [-1.574, 2.718, 7.96], [1.552, 2.727, 8.065], [-3.138, 5.563, 9.871], [-1.48, 8.117, 9.921], [-0.046, 5.418, 9.894], [1.558, 2.679, 9.976], [-1.634, 2.68, 10.228], [-3.415, 3.845, 10.432], [-1.556, 6.339, 10.641], [-4.69, 6.344, 10.613], [3.207, 3.28, 10.594], [0.234, 3.774, 10.818], [-4.508, 4.236, 12.239], [3.071, 2.118, 12.428], [-0.186, 3.477, 13.229], [-2.824, 2.485, 13.889], [-3.03, 5.872, 14.829], [0.648, 0.772, 13.927], [-1.776, 0.763, 15.951], [-5.001, 3.602, 15.868], [1.105, 1.278, 16.273], [-1.91, 3.845, 15.917], [0.07, -0.16, 18.107], [-3.089, 2.584, 17.995], [-3.166, 5.706, 18.054], [-0.082, 3.067, 18.101], [-1.854, 0.768, 20.114], [-5.012, 3.484, 20.102], [1.182, 1.224, 20.018], [-1.996, 3.928, 20.071], [-0.035, -0.276, 22.218], [-3.17, 2.473, 22.164], [-3.294, 5.636, 22.118], [-0.128, 2.905, 22.113]]}}], "notes_on_the_results": {"notes": ["in cell 4 one or more of the contact's atoms have at least four N neighbours, as in their nitride, which the mixed layer's thickness can miss; the barrier is that of this reacted interface", "in 3 of its 4 cells the two crystals have mixed, so the interface isn't abrupt: the barrier there is that of the mixed layer found, and not of the contact's own crystal and face, and the interface energy includes the heat of that reaction, as far as this thin cell and short search let it go", "the search could add or remove atoms at the chemical potentials given, as if from a reservoir, and the interface energy includes what that gained; had the two crystals been their only source, with pure elements left over or the alloy's proportions shifted, the same cells would give 1.70 J/m², or less if those elements reacted in turn"]}, "run_times": ["structure search with the learned potential PET-MAD, 5 runs (120 to 177 atoms): 554 to 830 s each on 16 vCPUs (AMD EPYC).", "r²SCAN relaxation in our DFT code, 4 runs (120 to 177 atoms): 505 to 857 s each on 16 vCPUs (Intel Xeon).", "r²SCAN single point in our DFT code (153 atoms): 600 s on 16 vCPUs (Intel Xeon).", "r²SCAN single point in our DFT code, 3 runs (120 to 177 atoms): 169 to 252 s each on 16 vCPUs (Intel Xeon)."]}